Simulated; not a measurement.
{"formula": "ZnPdRh2O6", "space_group": "Cmmm", "property": "band gap", "method": {"name": "HSE06, without phonons or spin–orbit coupling", "program": "dft", "known_error": "In our tests HSE06 left no gap in two magnets that are measured to have one of about 1 eV or more."}, "notes": ["The calculation keeps the crystal's symmetry, so it could miss a gap that needs orbitals or charges to order, or atoms to pair.", "Spin–orbit coupling, which is left out, can open a gap in a partly filled 4d or 5d shell.", "An atomic sphere holds only a third to three quarters of a 4d or 5d ion's spin.", "The remaining notes are on the crystal's structure and ground state.", "Without a U, r²SCAN can turn an insulating oxide or halide with moments into a metal.", "r²SCAN can give a metal moments that are too large, or that the real one lacks, and can choose the wrong order."], "caution": "The crystal's structure or ground state is in some doubt; see the notes after the results.", "values": {"band_gap_eV": 0.0, "sizes_of_the_largest_moments_within_atomic_spheres_μB": {"Rh": 0.45, "Pd": 0.18}}, "structure": {"cell": {"a": 7.139, "b": 9.954, "c": 3.087}, "sites": [["Zn", "2a", 0, 0, 0], ["Pd", "2b", 0.5, 0, 0], ["Rh", "4f", 0.25, 0.25, 0.5], ["O", "4j", 0, 0.1491, 0.5], ["O", "8p", 0.1972, 0.3666, 0]], "relaxed_in": "r²SCAN", "starting_structure": "a calculated one from the Open Quantum Materials Database"}, "ground_state": {"method": "r²SCAN", "program": "dft", "energy_above_hull_meV_per_atom": 72, "band_gap_eV": 0.0, "magnetic_order": "ferromagnetic"}, "notes_on_the_results": {"notes": ["Neither spin has a gap at the Fermi level in HSE06.", "The remaining notes are on the crystal's structure and ground state.", "The ground state leaves out spin–orbit coupling, which is strong on Rh, and can change or remove the moments, and with them the order and any gap."]}, "run_times": {"this_property": ["HSE06 single point with band energies, 2 runs (10 atoms, 150 k-points, bands at 10 k-points, spin-polarised): 32 to 51 s each on 16 vCPUs (AMD EPYC).", "PBEsol+U single point, 6 runs (10 atoms, 45 k-points, spin-polarised): 6 to 9 s each on 4 vCPUs (AMD EPYC), summing to 46 s.", "PBEsol+U search for the lowest filling of the orbitals (10 atoms, 45 k-points, spin-polarised, light settings): 48 s on 4 vCPUs (AMD EPYC).", "Together these used 28 vCPU-minutes."]}}